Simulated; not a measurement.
{"formula": "BaPb2BrF5", "space_group": "P4/nmm", "property": "dielectric response", "method": {"name": "r²SCAN perturbation theory, at 0 K", "program": "dft", "known_error": "In our tests of r²SCAN on salts of Pb or Bi, without spin–orbit coupling, the static permittivity was typically 17% from the measured one and up to 68% (12 crystals), and no electronic permittivity under 10 was compared with a measurement."}, "notes": ["The indices and the reflectance, at normal incidence, hold well below the gap and above the vibrations, and the polarisability is by Clausius and Mossotti's relation. A single permittivity is a mean over directions, and the single index and the reflectance follow from the mean electronic permittivity. The principal indices are listed lowest first, and the birefringence is their spread.", "Tensors have x along a and y in the plane of a and b, and a Born tensor is that of the atom at its site's listed position, with a row for each direction of the field. An element's sites are numbered in the structure's order.", "The listed frequencies are harmonic, at Γ and transverse, with each degenerate set given once. Stability away from Γ wasn't calculated.", "The remaining notes are on the crystal's structure and ground state.", "Without spin–orbit coupling, the gap in r²SCAN of a halide of Tl or Pb is typically about 10% too narrow.", "With spin–orbit coupling a gap in r²SCAN is usually too narrow, so it needn't be nearer the real one than the gap without."], "structure": {"origin_choice": 2, "cell": {"a": 5.954, "c": 9.731}, "sites": [["Ba", "2a", 0.75, 0.25, 0], ["Pb", "2c", 0.25, 0.25, 0.2752], ["Pb", "2c", 0.25, 0.25, 0.6795], ["Br", "2b", 0.75, 0.25, 0.5], ["F", "2c", 0.25, 0.25, 0.0387], ["F", "8j", 0.0156, 0.0156, 0.8137]], "relaxed_in": "r²SCAN", "starting_structure": "a calculated one from the Materials Project"}, "values": {"static_permittivity": 22.1, "electronic_permittivity": 3.53, "ionic_permittivity": 18.6, "refractive_index": 1.88, "principal_refractive_indices": [1.82, 1.906, 1.906], "birefringence": 0.086, "reflectance_below_the_gap": 0.093, "electronic_polarisability_Å3_per_formula_unit": 18.8, "static_permittivity_tensor": [[26.1, 0, 0], [0, 26.1, 0], [0, 0, 14.2]], "electronic_permittivity_tensor": [[3.63, 0, 0], [0, 3.63, 0], [0, 0, 3.31]], "born_charges_e": [{"site": "Ba", "mean": 2.9, "tensor": [[2.69, 0, 0], [0, 2.69, 0], [0, 0, 3.32]]}, {"site": "Pb1", "mean": 3.23, "tensor": [[3.35, 0, 0], [0, 3.35, 0], [0, 0, 2.98]]}, {"site": "Pb2", "mean": 3.37, "tensor": [[3.6, 0, 0], [0, 3.6, 0], [0, 0, 2.9]]}, {"site": "Br", "mean": -1.62, "tensor": [[-1.84, 0, 0], [0, -1.84, 0], [0, 0, -1.17]]}, {"site": "F1", "mean": -1.48, "tensor": [[-1.18, 0, 0], [0, -1.18, 0], [0, 0, -2.08]]}, {"site": "F2", "mean": -1.6, "tensor": [[-1.66, -0.69, 0.14], [-0.69, -1.66, 0.14], [0.14, 0.14, -1.49]]}], "infrared_active_frequencies_cm-1": [53, 66, 68, 86, 94, 141, 142, 171, 215, 251, 310, 313, 380], "permittivity_that_each_adds": [8.91, 2.42, 0.11, 0.06, 0.33, 4.02, 0.0, 1.18, 0.05, 1.1, 0.41, 0.04, 0.0], "other_optical_frequencies_cm-1": [39, 59, 64, 72, 76, 85, 94, 110, 111, 124, 136, 175, 220, 229, 238, 238, 247, 276, 281, 283, 307, 354, 378], "highest_polar_longitudinal_frequency_cm-1": 382}, "ground_state": {"method": "r²SCAN", "program": "dft", "energy_above_hull_meV_per_atom": 0, "magnetic_order": "none"}, "notes_on_the_results": {"notes": ["Of the 18.6 that the ions add to the mean permittivity, 8.91 comes from the vibration at 53 cm⁻¹ (kinetic energy 86% Br), 4.02 from that at 141 cm⁻¹ (89% F) and 2.42 from that at 66 cm⁻¹ (83% Br and 11% Ba). The polar vibrations' mean frequency, weighted by what each adds and taken over inverse squares, is 67 cm⁻¹.", "The lowest optical vibration's kinetic energy is 76% Pb and 16% F, and the highest one's 98% F.", "The structure's symmetry forbids piezoelectricity."]}, "run_times": {"this_property": ["r²SCAN DFPT Γ-point phonons, permittivity and Born charges with their ground state (18 atoms, 36 k-points, further k-points of its own for the field's response): 43 s on 16 vCPUs (AMD EPYC)."]}}